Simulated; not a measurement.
{"formula": "Zr2ON2", "space_group": "P1", "property": "Seebeck coefficient against doping and temperature", "of": {"carriers": "holes"}, "method": {"name": "Boltzmann equation at a constant relaxation time, on r²SCAN's bands with spin–orbit coupling", "program": "The DFT code and BoltzTraP2 26.3.1", "known_error": "In our only tests with gaps over 1 eV in r²SCAN, on three oxides and TiCoSb, whose gaps reach 2.2 eV, it fell short of all 14 measured coefficients, typically by a third."}, "notes": ["BoltzTraP2 interpolated the bands from 180 k-points that symmetry leaves distinct, and misses further points near the edges by about 1 meV.", "Each mass is that of one parabolic band with as many holes and the same conductivity or Seebeck coefficient.", "The values without an axis are for grains of all orientations side by side. In so low a symmetry the axes are the conductivity's principal ones, which are found anew at each doping and temperature.", "While one sign of carrier conducts, the coefficient depends on how the relaxation time changes with energy, and not on its length. The second set of values has scattering in proportion to the density of states, which in doped crystals missed measurements by more, nearly always falling short, and sometimes had the wrong sign.", "The highest power factor is sought among the dopings of 10¹⁷ to 10²¹ per cm³ that give the coefficient the carriers' own sign, and leave the Fermi level within 0.5 eV of the gap.", "Doping only moves the Fermi level in the static crystal's bands, which is crude at 10²¹ per cm³. Phonon drag and polarons are left out, and whether the crystal can be so doped or so heated isn't calculated.", "The remaining notes are on the crystal's structure and ground state.", "The gap in r²SCAN is typically 20 to 30% too narrow, by our tests."], "values": {"net_doping_per_cm3": [1e+18, 1e+19, 1e+20, 1e+21], "seebeck_coefficient_microvolt_per_K": {"300 K": [610, 412, 221, 59], "600 K": [685, 486, 289, 98], "900 K": [722, 524, 326, 131]}, "seebeck_coefficient_with_scattering_by_density_of_states_microvolt_per_K": {"300 K": [536, 340, 159, 32], "600 K": [634, 436, 241, 64], "900 K": [681, 483, 286, 95]}, "seebeck_coefficient_by_axis_microvolt_per_K": {"best conducting": {"300 K": [620, 422, 231, 66], "600 K": [688, 490, 292, 92], "900 K": [716, 517, 318, 115]}, "second": {"300 K": [595, 398, 206, 41], "600 K": [677, 478, 282, 105], "900 K": [731, 533, 336, 154]}, "third": {"300 K": [592, 395, 205, 54], "600 K": [683, 485, 290, 121], "900 K": [742, 544, 348, 166]}}, "conductivity_over_relaxation_time_1e18_per_ohm_m_s": {"300 K": [0.017, 0.16, 1.6, 11], "600 K": [0.012, 0.12, 1.1, 8.7], "900 K": [0.0087, 0.087, 0.85, 6.8]}, "conductivity_over_relaxation_time_by_axis_1e18_per_ohm_m_s": {"best conducting": {"300 K": [0.03, 0.3, 2.9, 23], "600 K": [0.023, 0.23, 2.2, 17], "900 K": [0.017, 0.17, 1.6, 13]}, "second": {"300 K": [0.014, 0.14, 1.3, 7.6], "600 K": [0.0091, 0.09, 0.87, 6.1], "900 K": [0.0067, 0.067, 0.65, 5.2]}, "third": {"300 K": [0.0057, 0.057, 0.52, 2.9], "600 K": [0.0037, 0.037, 0.36, 2.6], "900 K": [0.0029, 0.029, 0.28, 2.3]}}, "fermi_level_below_the_valence_band_top_eV": {"300 K": [-0.12, -0.06, 0.01, 0.12], "600 K": [-0.3, -0.18, -0.06, 0.1], "900 K": [-0.51, -0.33, -0.14, 0.06]}, "conductivity_mass_in_electron_masses": {"300 K": [1.7, 1.7, 1.8, 2.5], "600 K": [2.4, 2.4, 2.5, 3.2], "900 K": [3.2, 3.2, 3.3, 4.2]}, "seebeck_mass_in_electron_masses": {"300 K": [2.5, 2.5, 2.5, 2.0], "600 K": [2.2, 2.2, 2.2, 1.8], "900 K": [2.0, 2.0, 1.9, 1.7]}, "highest_power_factor_over_relaxation_time_1e10_W_per_m_K2_s": {"300 K": 8.6, "600 K": 13, "900 K": 14}, "doping_at_that_power_factor_per_cm3": {"300 K": 2e+20, "600 K": 3e+20, "900 K": 5e+20}, "seebeck_coefficient_at_that_power_factor_microvolt_per_K": {"300 K": 161, "600 K": 186, "900 K": 192}, "gap_of_these_bands_eV": 2.08}, "structure": {"cell": {"a": 8.772, "b": 8.777, "c": 8.796, "alpha": 109.43, "beta": 109.42, "gamma": 109.43}, "sites": [["Zr", "1a", 0, 0, 0], ["Zr", "1a", 0.0034, 0.5009, 0.4927], ["Zr", "1a", 0.0417, 0.7843, 0.3204], ["Zr", "1a", 0.2204, 0.7494, 0.0427], ["Zr", "1a", 0.2468, 0.0384, 0.7793], ["Zr", "1a", 0.255, 0.5306, 0.274], ["Zr", "1a", 0.2833, 0.3145, 0.5337], ["Zr", "1a", 0.4686, 0.2919, 0.2493], ["Zr", "1a", 0.5011, 0.0689, 0.5691], ["Zr", "1a", 0.5083, 0.5642, 0.0707], ["Zr", "1a", 0.5472, 0.7828, 0.8189], ["Zr", "1a", 0.7258, 0.2554, 0.0321], ["Zr", "1a", 0.7561, 0.5425, 0.7958], ["Zr", "1a", 0.7682, 0.0334, 0.2855], ["Zr", "1a", 0.7939, 0.8163, 0.5347], ["Zr", "1a", 0.9738, 0.2852, 0.7532], ["O", "1a", 0.2691, 0.9977, 0.0209], ["O", "1a", 0.2881, 0.5862, 0.5601], ["O", "1a", 0.4779, 0.9811, 0.7651], ["O", "1a", 0.4828, 0.814, 0.0487], ["O", "1a", 0.5336, 0.2929, 0.51], ["O", "1a", 0.7093, 0.0237, 0.5082], ["O", "1a", 0.7205, 0.2746, 0.3046], ["O", "1a", 0.9924, 0.5461, 0.7497], ["N", "1a", 0.0186, 0.7618, 0.5628], ["N", "1a", 0.0258, 0.2645, 0.5219], ["N", "1a", 0.0286, 0.0806, 0.7959], ["N", "1a", 0.2144, 0.2612, 0.255], ["N", "1a", 0.222, 0.4937, 0.0114], ["N", "1a", 0.2513, 0.0718, 0.5507], ["N", "1a", 0.3071, 0.8094, 0.3191], ["N", "1a", 0.4964, 0.303, 0.0142], ["N", "1a", 0.5145, 0.5245, 0.8152], ["N", "1a", 0.528, 0.5654, 0.3303], ["N", "1a", 0.7394, 0.7598, 0.7379], ["N", "1a", 0.7636, 0.3014, 0.8239], ["N", "1a", 0.7889, 0.7995, 0.2727], ["N", "1a", 0.7944, 0.0447, 0.0563], ["N", "1a", 0.9824, 0.4986, 0.2432], ["N", "1a", 0.984, 0.7709, 0.0531]], "relaxed_in": "r²SCAN", "starting_structure": "a calculated one from the Materials Project"}, "ground_state": {"method": "r²SCAN", "program": "dft", "energy_above_hull_meV_per_atom": 0, "magnetic_order": "none"}, "notes_on_the_results": {"notes": ["The bands have a gap of 2.08 eV, against a gap of 2.09 eV without spin–orbit coupling.", "Within 0.3 eV of their top, the valence bands have maxima at a point near k = (0.37, −0.37, 0.32) (2 valleys) and at a point near k = (0.48, 0.28, −0.33) (2 valleys, 0.21 eV lower). Here k is in the reciprocal axes of the conventional cell. Valleys with a barrier of under 15 meV between them count as one."]}, "run_times": {"this_property": ["r²SCAN+SOC single point with band energies, 3 runs (40 atoms, 3×3×3 k-mesh): from 2.1 min (bands at 50 k-points) to 8.7 min (bands at 85 k-points) on 16 vCPUs, summing to 15 min.", "BoltzTraP2, band interpolation and Boltzmann transport (40 atoms, 42 bands, 180 irreducible k-points): 7 s on 4 vCPUs (AMD EPYC).", "BoltzTraP2, band interpolation and search for valleys (40 atoms, 42 bands, 180 irreducible k-points): 2 s on 4 vCPUs (AMD EPYC).", "Together these used 4.1 vCPU-hours."]}}